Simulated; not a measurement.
{"formula": "Zn3(BO3)(PO4)", "space_group": "Cm", "property": "infrared spectrum", "method": {"name": "r²SCAN, from the harmonic vibrations at Γ and the Born charges", "program": "dft", "known_error": "In our tests of r²SCAN on 200 measured infrared and Raman lines of 41 crystals, half of the frequencies were within 1.6% and nine in ten within 7%, soft ones worst, but no intensity was compared with a measurement."}, "notes": ["By symmetry, the optical modes are 37A′ + 32A″, seen in both Raman and infrared spectra.", "Only a few kinds of bond are examined in naming a mode's motion, so it may also stretch others.", "The lines are at their harmonic, transverse frequencies. Stability away from Γ wasn't calculated. Intensities are areas, averaged over directions and for a mole of the formula as it's written. A relative one has the largest as 100. Brackets give the direction of the field that is absorbed. Only the main shares of the kinetic energy are given.", "The remaining notes are on the crystal's structure and ground state.", "The gap in r²SCAN is typically 20 to 30% too narrow, by our tests."], "caution": "Some of these results are doubtful; see the notes after them.", "structure": {"cell": {"a": 9.727, "b": 12.738, "c": 4.891, "beta": 119.86}, "sites": [["Zn", "4b", 0, 0.1089, 0], ["Zn", "4b", 0.02, 0.363, 0.9976], ["Zn", "4b", 0.1911, 0.2493, 0.6926], ["B", "4b", 0.3603, 0.287, 0.3623], ["P", "2a", 0.1953, 0, 0.6937], ["P", "2a", 0.6498, 0, 0.6013], ["O", "2a", 0.0482, 0, 0.3604], ["O", "2a", 0.1471, 0, 0.95], ["O", "2a", 0.5678, 0, 0.2373], ["O", "2a", 0.8303, 0, 0.7387], ["O", "4b", 0.0996, 0.4003, 0.7034], ["O", "4b", 0.2087, 0.2825, 0.3156], ["O", "4b", 0.2918, 0.1005, 0.7286], ["O", "4b", 0.3864, 0.2798, 0.1091], ["O", "4b", 0.4886, 0.294, 0.6638]], "relaxed_in": "r²SCAN", "starting_structure": "a measured one from the Crystallography Open Database"}, "values": {"infrared_active_lines": 69, "strongest_line_cm-1": 1216, "its_intensity_km_per_mol": 1445, "total_intensity_km_per_mol": 8302, "highest_polar_longitudinal_frequency_cm-1": 1329, "lines": [{"frequency_cm-1": 65, "symmetry": "A′ (⊥ b)", "relative_intensity": 1, "raman_active": true, "kinetic_energy": "O 53%, Zn 38%"}, {"frequency_cm-1": 71, "symmetry": "A″ (∥ b)", "relative_intensity": 2, "raman_active": true, "kinetic_energy": "Zn 74%, O 24%"}, {"frequency_cm-1": 88, "symmetry": "A″ (∥ b)", "relative_intensity": 0, "raman_active": true, "kinetic_energy": "Zn 78%, O 20%"}, {"frequency_cm-1": 117, "symmetry": "A′ (⊥ b)", "relative_intensity": 1, "raman_active": true, "kinetic_energy": "Zn 48%, O 45%"}, {"frequency_cm-1": 120, "symmetry": "A″ (∥ b)", "relative_intensity": 0, "raman_active": true, "kinetic_energy": "Zn 89%"}, {"frequency_cm-1": 121, "symmetry": "A′ (⊥ b)", "relative_intensity": 0, "raman_active": true, "kinetic_energy": "Zn 90%"}, {"frequency_cm-1": 123, "symmetry": "A″ (∥ b)", "relative_intensity": 1, "raman_active": true, "kinetic_energy": "Zn 80%, O 17%"}, {"frequency_cm-1": 131, "symmetry": "A′ (⊥ b)", "relative_intensity": 0, "raman_active": true, "kinetic_energy": "O 52%, Zn 35%"}, {"frequency_cm-1": 143, "symmetry": "A″ (∥ b)", "relative_intensity": 1, "raman_active": true, "kinetic_energy": "Zn 82%, O 16%"}, {"frequency_cm-1": 146, "symmetry": "A′ (⊥ b)", "relative_intensity": 1, "raman_active": true, "kinetic_energy": "O 44%, Zn 41%"}, {"frequency_cm-1": 156, "symmetry": "A′ (⊥ b)", "relative_intensity": 0, "raman_active": true, "kinetic_energy": "Zn 70%, O 25%"}, {"frequency_cm-1": 156, "symmetry": "A″ (∥ b)", "relative_intensity": 0, "raman_active": true, "kinetic_energy": "Zn 58%, O 40%"}, {"frequency_cm-1": 162, "symmetry": "A″ (∥ b)", "relative_intensity": 7, "raman_active": true, "kinetic_energy": "O 55%, Zn 42%"}, {"frequency_cm-1": 172, "symmetry": "A″ (∥ b)", "relative_intensity": 0, "raman_active": true, "kinetic_energy": "Zn 83%"}, {"frequency_cm-1": 174, "symmetry": "A′ (⊥ b)", "relative_intensity": 6, "raman_active": true, "kinetic_energy": "O 55%, Zn 39%"}, {"frequency_cm-1": 178, "symmetry": "A″ (∥ b)", "relative_intensity": 11, "raman_active": true, "kinetic_energy": "O 50%, Zn 47%"}, {"frequency_cm-1": 181, "symmetry": "A′ (⊥ b)", "relative_intensity": 0, "raman_active": true, "kinetic_energy": "O 47%, Zn 43%"}, {"frequency_cm-1": 200, "symmetry": "A′ (⊥ b)", "relative_intensity": 4, "raman_active": true, "kinetic_energy": "Zn 71%, O 24%"}, {"frequency_cm-1": 211, "symmetry": "A″ (∥ b)", "relative_intensity": 2, "raman_active": true, "kinetic_energy": "O 64%, Zn 22%"}, {"frequency_cm-1": 220, "symmetry": "A′ (⊥ b)", "relative_intensity": 13, "raman_active": true, "kinetic_energy": "O 64%, Zn 29%"}, {"frequency_cm-1": 238, "symmetry": "A″ (∥ b)", "relative_intensity": 4, "raman_active": true, "kinetic_energy": "O 50%, Zn 45%"}, {"frequency_cm-1": 241, "symmetry": "A′ (⊥ b)", "relative_intensity": 15, "raman_active": true, "kinetic_energy": "O 51%, Zn 41%"}, {"frequency_cm-1": 241, "symmetry": "A″ (∥ b)", "relative_intensity": 0, "raman_active": true, "kinetic_energy": "O 70%, Zn 20%"}, {"frequency_cm-1": 250, "symmetry": "A′ (⊥ b)", "relative_intensity": 5, "raman_active": true, "kinetic_energy": "O 48%, Zn 47%"}, {"frequency_cm-1": 261, "symmetry": "A′ (⊥ b)", "relative_intensity": 5, "raman_active": true, "kinetic_energy": "O 60%, Zn 27%"}, {"frequency_cm-1": 263, "symmetry": "A′ (⊥ b)", "relative_intensity": 0, "raman_active": true, "kinetic_energy": "Zn 50%, O 46%"}, {"frequency_cm-1": 265, "symmetry": "A″ (∥ b)", "relative_intensity": 0, "raman_active": true, "kinetic_energy": "O 75%, Zn 23%"}, {"frequency_cm-1": 272, "symmetry": "A″ (∥ b)", "relative_intensity": 10, "raman_active": true, "kinetic_energy": "O 54%, Zn 33%", "motion": "stretches Zn–O"}, {"frequency_cm-1": 289, "symmetry": "A′ (⊥ b)", "relative_intensity": 0, "raman_active": true, "kinetic_energy": "Zn 50%, O 43%"}, {"frequency_cm-1": 298, "symmetry": "A′ (⊥ b)", "relative_intensity": 4, "raman_active": true, "kinetic_energy": "O 60%, Zn 19%, P 17%"}, {"frequency_cm-1": 314, "symmetry": "A″ (∥ b)", "relative_intensity": 2, "raman_active": true, "kinetic_energy": "O 74%", "motion": "stretches Zn–O"}, {"frequency_cm-1": 318, "symmetry": "A″ (∥ b)", "relative_intensity": 0, "raman_active": true, "kinetic_energy": "O 87%", "motion": "stretches Zn–O"}, {"frequency_cm-1": 365, "symmetry": "A′ (⊥ b)", "relative_intensity": 16, "raman_active": true, "kinetic_energy": "O 74%, Zn 18%", "motion": "stretches Zn–O"}, {"frequency_cm-1": 365, "symmetry": "A″ (∥ b)", "relative_intensity": 0, "raman_active": true, "kinetic_energy": "O 85%", "motion": "stretches Zn–O"}, {"frequency_cm-1": 376, "symmetry": "A″ (∥ b)", "relative_intensity": 0, "raman_active": true, "kinetic_energy": "O 77%", "motion": "stretches Zn–O"}, {"frequency_cm-1": 380, "symmetry": "A′ (⊥ b)", "relative_intensity": 12, "raman_active": true, "kinetic_energy": "O 76%", "motion": "stretches Zn–O"}, {"frequency_cm-1": 385, "symmetry": "A″ (∥ b)", "relative_intensity": 0, "raman_active": true, "kinetic_energy": "O 83%", "motion": "stretches Zn–O"}, {"frequency_cm-1": 414, "symmetry": "A′ (⊥ b)", "relative_intensity": 0, "raman_active": true, "kinetic_energy": "O 90%", "motion": "turns BO₃ groups"}, {"frequency_cm-1": 439, "symmetry": "A″ (∥ b)", "relative_intensity": 0, "raman_active": true, "kinetic_energy": "O 92%", "motion": "bends PO₄ groups"}, {"frequency_cm-1": 448, "symmetry": "A″ (∥ b)", "relative_intensity": 2, "raman_active": true, "kinetic_energy": "O 82%", "motion": "stretches Zn–O"}, {"frequency_cm-1": 451, "symmetry": "A′ (⊥ b)", "relative_intensity": 0, "raman_active": true, "kinetic_energy": "O 92%", "motion": "bends PO₄ groups"}, {"frequency_cm-1": 476, "symmetry": "A′ (⊥ b)", "relative_intensity": 0, "raman_active": true, "kinetic_energy": "O 90%", "motion": "bends PO₄ groups"}, {"frequency_cm-1": 488, "symmetry": "A″ (∥ b)", "relative_intensity": 0, "raman_active": true, "kinetic_energy": "O 95%", "motion": "bends PO₄ groups"}, {"frequency_cm-1": 538, "symmetry": "A′ (⊥ b)", "relative_intensity": 4, "raman_active": true, "kinetic_energy": "O 66%, P 32%", "motion": "bends PO₄ groups"}, {"frequency_cm-1": 550, "symmetry": "A′ (⊥ b)", "relative_intensity": 4, "raman_active": true, "kinetic_energy": "O 68%, P 30%", "motion": "bends PO₄ groups"}, {"frequency_cm-1": 573, "symmetry": "A′ (⊥ b)", "relative_intensity": 9, "raman_active": true, "kinetic_energy": "O 76%, P 23%", "motion": "bends PO₄ groups"}, {"frequency_cm-1": 594, "symmetry": "A′ (⊥ b)", "relative_intensity": 3, "raman_active": true, "kinetic_energy": "O 80%, P 20%", "motion": "bends PO₄ groups"}, {"frequency_cm-1": 608, "symmetry": "A″ (∥ b)", "relative_intensity": 7, "raman_active": true, "kinetic_energy": "O 72%, P 23%", "motion": "bends PO₄ groups"}, {"frequency_cm-1": 629, "symmetry": "A″ (∥ b)", "relative_intensity": 0, "raman_active": true, "kinetic_energy": "O 93%", "motion": "bends BO₃ groups"}, {"frequency_cm-1": 638, "symmetry": "A″ (∥ b)", "relative_intensity": 10, "raman_active": true, "kinetic_energy": "O 76%, P 20%", "motion": "bends PO₄ groups"}, {"frequency_cm-1": 644, "symmetry": "A′ (⊥ b)", "relative_intensity": 3, "raman_active": true, "kinetic_energy": "O 91%", "motion": "bends BO₃ groups"}, {"frequency_cm-1": 668, "symmetry": "A′ (⊥ b)", "relative_intensity": 5, "raman_active": true, "kinetic_energy": "O 92%", "motion": "bends BO₃ groups"}, {"frequency_cm-1": 672, "symmetry": "A″ (∥ b)", "relative_intensity": 0, "raman_active": true, "kinetic_energy": "O 93%", "motion": "bends BO₃ groups"}, {"frequency_cm-1": 722, "symmetry": "A″ (∥ b)", "relative_intensity": 12, "raman_active": true, "kinetic_energy": "B 70%, O 30%", "motion": "bends BO₃ groups"}, {"frequency_cm-1": 723, "symmetry": "A′ (⊥ b)", "relative_intensity": 0, "raman_active": true, "kinetic_energy": "B 71%, O 28%", "motion": "bends BO₃ groups"}, {"frequency_cm-1": 935, "symmetry": "A″ (∥ b)", "relative_intensity": 0, "raman_active": true, "kinetic_energy": "O 99%", "motion": "stretches B–O symmetrically"}, {"frequency_cm-1": 935, "symmetry": "A′ (⊥ b)", "relative_intensity": 0, "raman_active": true, "kinetic_energy": "O 100%", "motion": "stretches B–O symmetrically"}, {"frequency_cm-1": 961, "symmetry": "A′ (⊥ b)", "relative_intensity": 0, "raman_active": true, "kinetic_energy": "O 99%", "motion": "stretches P–O symmetrically"}, {"frequency_cm-1": 986, "symmetry": "A′ (⊥ b)", "relative_intensity": 27, "raman_active": true, "kinetic_energy": "O 80%, P 20%", "motion": "stretches P–O"}, {"frequency_cm-1": 990, "symmetry": "A′ (⊥ b)", "relative_intensity": 15, "raman_active": true, "kinetic_energy": "O 69%, P 30%", "motion": "stretches P–O antisymmetrically"}, {"frequency_cm-1": 1001, "symmetry": "A′ (⊥ b)", "relative_intensity": 52, "raman_active": true, "kinetic_energy": "O 62%, P 38%", "motion": "stretches P–O antisymmetrically"}, {"frequency_cm-1": 1021, "symmetry": "A″ (∥ b)", "relative_intensity": 18, "raman_active": true, "kinetic_energy": "O 58%, P 40%", "motion": "stretches P–O antisymmetrically"}, {"frequency_cm-1": 1028, "symmetry": "A′ (⊥ b)", "relative_intensity": 32, "raman_active": true, "kinetic_energy": "O 65%, P 34%", "motion": "stretches P–O antisymmetrically"}, {"frequency_cm-1": 1081, "symmetry": "A″ (∥ b)", "relative_intensity": 47, "raman_active": true, "kinetic_energy": "O 59%, P 39%", "motion": "stretches P–O antisymmetrically"}, {"frequency_cm-1": 1088, "symmetry": "A′ (⊥ b)", "relative_intensity": 0, "raman_active": true, "kinetic_energy": "O 61%, P 38%", "motion": "stretches P–O antisymmetrically"}, {"frequency_cm-1": 1216, "symmetry": "A′ (⊥ b)", "relative_intensity": 100, "raman_active": true, "kinetic_energy": "B 76%, O 24%", "motion": "stretches B–O antisymmetrically"}, {"frequency_cm-1": 1234, "symmetry": "A″ (∥ b)", "relative_intensity": 0, "raman_active": true, "kinetic_energy": "B 74%, O 25%", "motion": "stretches B–O antisymmetrically"}, {"frequency_cm-1": 1246, "symmetry": "A′ (⊥ b)", "relative_intensity": 93, "raman_active": true, "kinetic_energy": "B 74%, O 25%", "motion": "stretches B–O antisymmetrically"}, {"frequency_cm-1": 1306, "symmetry": "A″ (∥ b)", "relative_intensity": 0, "raman_active": true, "kinetic_energy": "B 71%, O 28%", "motion": "stretches B–O antisymmetrically"}]}, "ground_state": {"method": "r²SCAN", "program": "dft", "energy_above_hull_meV_per_atom": 5, "magnetic_order": "none"}, "notes_on_the_results": {"notes": ["The second strongest line, at 1246 cm⁻¹, is 93% as strong as the strongest, so a small error could make them change places.", "The Born charges, as means over directions and each element's atoms, are 2.31 for Zn, 2.14 for B, 3.62 for P and −1.81 for O. A line's dipole needn't follow from the mean Born charges, since their principal values run from 0.54 to 2.98 for B and from −2.82 to −1.04 for O."]}, "run_times": {"this_property": ["r²SCAN DFPT Γ-point phonons, permittivity and Born charges with their ground state (24 atoms, 45 k-points, further k-points of its own for the field's response): 99 s on 16 vCPUs (AMD EPYC)."]}}